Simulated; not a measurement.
{"formula": "Mg23Al30", "space_group": "R-3", "property": "electric field gradients and quadrupole couplings", "method": {"name": "r²SCAN", "program": "dft", "known_error": "In our tests on 74 crystals, 83 quadrupole couplings of various elements lay typically 10% from the measured ones, and within 25% four times in five, though small ones can be far off."}, "notes": ["The gradients are for atoms at rest. Vzz is the tensor's principal value of largest size. A coupling is the size of eQVzz/h, for the isotope's tabulated quadrupole moment Q (Stone, IAEA, INDC(NDS)-0833, 2021). A site's number counts its element's sites in the structure's order."], "caution": "Some of these results are doubtful; see the notes after them.", "structure": {"cell": {"a": 12.675, "c": 21.542}, "sites": [["Mg", "3a", 0, 0, 0], ["Mg", "6c", 0, 0, 0.1639], ["Mg", "6c", 0, 0, 0.4231], ["Mg", "18f", 0.0294, 0.2609, 0.8183], ["Mg", "18f", 0.0438, 0.2628, 0.3753], ["Mg", "18f", 0.0647, 0.5078, 0.6268], ["Al", "18f", 0.0171, 0.1324, 0.7014], ["Al", "18f", 0.0328, 0.2199, 0.2287], ["Al", "18f", 0.0364, 0.2655, 0.6041], ["Al", "18f", 0.0722, 0.221, 0.0961], ["Al", "18f", 0.0889, 0.8519, 0.5016]], "relaxed_in": "r²SCAN", "starting_structure": "a calculated one from the Materials Project"}, "values": {"sites": {"Mg1": {"Vzz_1e21_V_per_m2": 0.5, "asymmetry": 0.0, "isotope": "25Mg", "quadrupole_coupling_size_MHz": 2.39, "highest_NQR_line_MHz": 0.718}, "Mg2": {"Vzz_1e21_V_per_m2": 0.73, "asymmetry": 0.0, "isotope": "25Mg", "quadrupole_coupling_size_MHz": 3.51, "highest_NQR_line_MHz": 1.05}, "Mg3": {"Vzz_1e21_V_per_m2": -0.06, "asymmetry": 0.0, "isotope": "25Mg", "quadrupole_coupling_size_MHz": 0.273, "highest_NQR_line_MHz": 0.082}, "Mg4": {"Vzz_1e21_V_per_m2": 0.47, "asymmetry": 0.86, "isotope": "25Mg", "quadrupole_coupling_size_MHz": 2.28, "highest_NQR_line_MHz": 0.617}, "Mg5": {"Vzz_1e21_V_per_m2": 0.33, "asymmetry": 0.48, "isotope": "25Mg", "quadrupole_coupling_size_MHz": 1.61, "highest_NQR_line_MHz": 0.464}, "Mg6": {"Vzz_1e21_V_per_m2": -0.47, "asymmetry": 0.91, "isotope": "25Mg", "quadrupole_coupling_size_MHz": 2.26, "highest_NQR_line_MHz": 0.608}, "Al1": {"Vzz_1e21_V_per_m2": -0.36, "asymmetry": 0.29, "Vzz_axis": "at 21° to its shortest bond (to Al)", "isotope": "27Al", "quadrupole_coupling_size_MHz": 1.28, "highest_NQR_line_MHz": 0.379}, "Al2": {"Vzz_1e21_V_per_m2": -0.74, "asymmetry": 0.94, "Vzz_axis": "at 27° to its shortest bond (to Al)", "isotope": "27Al", "quadrupole_coupling_size_MHz": 2.62, "highest_NQR_line_MHz": 0.701}, "Al3": {"Vzz_1e21_V_per_m2": -0.35, "asymmetry": 0.4, "Vzz_axis": "at 28° to its shortest bond (to Al)", "isotope": "27Al", "quadrupole_coupling_size_MHz": 1.24, "highest_NQR_line_MHz": 0.36}, "Al4": {"Vzz_1e21_V_per_m2": 0.75, "asymmetry": 0.6, "Vzz_axis": "at 58° to its shortest bond (to Al)", "isotope": "27Al", "quadrupole_coupling_size_MHz": 2.66, "highest_NQR_line_MHz": 0.754}, "Al5": {"Vzz_1e21_V_per_m2": -0.48, "asymmetry": 0.82, "Vzz_axis": "at 17° to its shortest bond (to Al)", "isotope": "27Al", "quadrupole_coupling_size_MHz": 1.69, "highest_NQR_line_MHz": 0.459}}}, "ground_state": {"method": "r²SCAN", "program": "dft", "energy_above_hull_meV_per_atom": 1, "magnetic_order": "none"}, "notes_on_the_results": {"notes": ["At Al1, a coarser mesh of k-points changes the gradient by 20%.", "At Al3, a coarser mesh of k-points changes the gradient by 12%.", "At Al5, a coarser mesh of k-points changes the gradient by 8%.", "By Löwdin's projections, Al2's p orbital along the axis of Vzz holds 0.85 electrons, and the two across it 0.93 each on average; Al4's p orbital along the axis of Vzz holds 0.95 electrons, and the two across it 1.05 each on average; Al5's p orbital along the axis of Vzz holds 0.82 electrons, and the two across it 0.88 each on average. These counts move charge from anions to cations, so they compare only between sites with like neighbours, and to about 0.03 electron. In our tests an imbalance of under 0.2 electron followed the gradient poorly.", "At Mg1, Mg2, Mg3, Mg4, Mg5 and Mg6, a coarser mesh of k-points may change the gradient by up to a quarter, or by 0.04 × 10²¹ V/m² where it is small.", "Where the asymmetry is near 1, Vzz's sign and axis say little."]}, "run_times": {"this_property": ["r²SCAN single point with electric field gradients, 2 runs (53 atoms): 22 s (4×4×4 k-mesh) and 41 s (5×5×5 k-mesh) on 16 vCPUs (AMD EPYC).", "r²SCAN single point (53 atoms, 108 k-points): 48 s on 16 vCPUs (AMD EPYC).", "Together these used 30 vCPU-minutes."]}}